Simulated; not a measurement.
{"formula": "GdSi", "space_group": "Pnma", "property": "relaxed structure and ground state", "method": {"name": "optB88-vdW", "program": "VASP 6.6.1", "in_general": "The crystal is relaxed with density functional theory in VASP, a plane-wave PAW code, using optB88-vdW, a nonlocal van der Waals functional, with spin. DFT starts from a learned potential's guess (PET-MAD or PET-OMat) where that lies near the starting structure, and from the starting structure too where the guess goes far. A few collinear magnetic orders are tried wherever a moment survives, and the relaxation keeps the starting symmetry unless such an order lowers it. All this is at 0 K, for perfectly ordered crystals, without zero-point energy, spin–orbit coupling or a Hubbard U. VASP gives the energies, forces and stresses, and our own optimiser moves the atoms and the cell, with the stress corrected for the finite cutoff."}, "values": {"volume_Å3_per_atom": 22.39, "density_g_per_cm3": 6.87, "formation_energy_eV_per_atom": -0.781, "band_gap_eV": 0.0, "magnetic_order": "antiferromagnetic", "net_spin_moment_μB_per_formula_unit": 0.0, "largest_atomic_spin_moment_μB": 7.03}, "structure": {"cell": {"a": 8.036, "b": 3.867, "c": 5.763}, "sites": [["Gd", "4c", 0.1788, 0.25, 0.1136], ["Si", "4c", 0.0379, 0.25, 0.6279]], "relaxed_in": "optB88-vdW", "starting_structure": "a measured one from the Crystallography Open Database", "before_relaxation": {"space_group": "Pnma", "cell": {"a": 7.973, "b": 3.858, "c": 5.753}, "sites": [["Gd", "4c", 0.1791, 0.25, 0.1143], ["Si", "4c", 0.0371, 0.25, 0.6269]]}}, "measured": ["Measured at an unlisted temperature: a = 7.973 Å, b = 3.858 Å and c = 5.753 Å (Nagaki and Simon, Acta Crystallographica C, 1990; COD 9007791). The relaxed volume is 1.2% larger. In the measured cell, the relaxed fractional coordinates put every atom within 0.01 Å of its measured place."], "notes_on_the_results": {"notes": ["Relaxed GdSi: space group Pnma, 8 atoms in the primitive cell, 22.39 Å³ per atom, 6.87 g/cm³", "Neighbours: Gd has 7 Si at 2.99 to 3.20 Å and 6 Gd (4 at 3.65 and 2 at 3.70 Å). Si has 2 Si at 2.51 Å (101° apart) and 7 Gd at 2.99 to 3.20 Å.", "Formation energy: −0.781 eV per atom, from hcp Gd (space group P6_3/mmc, antiferromagnetic in optB88-vdW, unlike the real metal) and Si (space group Fd-3m).", "Magnetism: antiferromagnetic, with no net moment. Spins are opposed in half of the Gd–Gd pairs at 3.65 Å and in half at 3.70 Å. The moments within atomic spheres, whose radii are about 0.4 of each atom's shortest bond and so grow with it, are Gd ±7.03 μB.", "This is the lowest state found from 13 collinear starts. On the structure relaxed from parallel spins, rougher runs with fewer k-points give the states these energies in meV per Gd, by the share of Gd–Gd pairs that are opposed: this order (half at 3.65 Å, half at 3.71 Å, all at 4.31 Å, none at 5.76 Å and 1/3 at 5.80 Å), −7.7; half at 3.65 Å, half at 3.71 Å, none at 4.31 Å, none at 5.76 Å and 2/3 at 5.80 Å, −4.9; half at 3.65 Å, half at 3.71 Å, half at 4.31 Å, none at 5.76 Å and half at 5.80 Å, −3.5; half at 3.65 Å, half at 3.71 Å, all at 4.31 Å, all at 5.76 Å and none at 5.80 Å, −3.1; parallel, 0; all at 3.65 Å, none at 3.71 Å, all at 4.31 Å, none at 5.76 Å and all at 5.80 Å, +6.6. With each relaxed and with the full k-points, this state lies 8.5 meV per Gd below parallel spins. The list leaves out further states, from −1.6 up.", "Band gap (optB88-vdW): none, so it is a metal. The density of states at the Fermi level, averaged over about 0.1 eV, is 0.48 per eV per atom."]}, "run_times": {"this_calculation": ["VASP, optB88-vdW single point, 11 runs (8 atoms, spin-polarised): from 58 s (128 k-points, light settings) to 4.2 min (256 k-points) on 16 vCPUs, summing to 24 min.", "VASP, optB88-vdW single point, 10 runs (16 atoms, spin-polarised): from 3.7 min to 7.5 min (both of those: 64 k-points, light settings) on 32 vCPUs, summing to 51 min.", "The learned potential PET-OMat, finite-difference Hessian to precondition DFT's relaxation, 2 runs: 8 s (8 atoms) and 9 s (16 atoms) on 4 vCPUs (Intel Xeon).", "VASP, optB88-vdW relaxation (8 atoms, 108 k-points, spin-polarised, 4 steps): 6.3 min on 16 vCPUs (AMD EPYC).", "VASP, optB88-vdW relaxation (16 atoms, 128 k-points, spin-polarised, 4 steps): 24 min on 32 vCPUs (Intel Xeon).", "VASP, optB88-vdW single point with band energies (16 atoms, 128 k-points, bands at 127 k-points, spin-polarised): 15 min on 32 vCPUs (Intel Xeon).", "Together these used 57 vCPU-hours."]}}